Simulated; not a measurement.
{"material": "Cd(0001) on RuB₂(110) (ruthenium diboride structure)", "family": "metal films on borides", "design": {"metal": "Cd(0001)", "substrate": "RuB2(110)"}, "interface": "Cd(0001) on RuB₂(110) (ruthenium diboride structure)", "metal_structure": "hcp", "model": "A clean film on a clean face, at 0 K. It is strained to a common cell with at least six of its atoms to a layer, and never to a smaller one or a multiple of that, even where the two lattices match, so it usually meets the face at many different sites. The work of adhesion is the work to part them, or twice the metal's surface energy if that is less. The contact angle follows from it by the Young–Dupré equation.", "method": "r²SCAN+rVV10 with PAW at 450 eV, in the DFT code. The learned potential PET-MAD searched for the face's reconstruction and the film's placing, and DFT relaxed the lowest that it found, with the ceramic's lower half held and the film's outer layers rigid. There is no dipole correction. Each material's crystal and surface energy, and an insulator's band edges, were calculated once beforehand, and aren't among this design's timed runs.", "check_against_measurements": {"summary": "The work of adhesion was compared with published wetting, mostly read at second hand (Samsonov 1973, Passerone 2006 and 2007, and others). Nearly all is of liquid drops, whose works were divided by 0.78, the median ratio of the liquids' measured tensions to the calculated surface energies. On 18 pairs, changes were 1.21 J/m² off, against 1.36 for predicting none. All 18 were calculated to wet fully, though 13 were measured at over 90°, perhaps on oxidised faces. Each value is then twice the metal's surface energy, whatever the substrate. With one disputed pair, Cu on TiB₂, the method is no better than predicting no change. The height is unchecked. Those pairs are all on TiB₂, ZrB₂ and HfB₂, so the other borides are unchecked, as are films of Sb, Bi and compounds.", "properties": {"work of adhesion": {"bar": "missed, with an error in a change of 1.21 J/m² where at most 0.45 was allowed, and 55% of signs right where 80% were needed", "least_change_taken_as_resolved": "1.3 J/m²"}}}, "work_of_adhesion_J_per_m2": 0.92, "work_to_part_J_per_m2": 1.74, "work_to_part_before_sides_relax_J_per_m2": 1.88, "work_to_part_by_PET_MAD_J_per_m2": 1.37, "given_back_as_sides_relax_J_per_m2": {"film": 0.08, "ceramic": 0.07}, "contact_angle_degrees": 0, "metal_surface_energy_J_per_m2": 0.46, "ceramic_surface_energy_mean_of_both_faces_J_per_m2": 2.53, "first_layer_above_highest_ceramic_atom_angstrom": 2.19, "first_layer_to_nearest_ceramic_atom": {"Cd–B": {"least_angstrom": 2.39, "mean_angstrom": 2.62, "film_atoms": 11, "film_atoms_near_the_least": 8, "near_means_within_angstrom": 0.35}, "Cd–Ru": {"least_angstrom": 2.75, "mean_angstrom": 2.96, "film_atoms": 11, "film_atoms_near_the_least": 9, "near_means_within_angstrom": 0.35}}, "in_the_top_angstrom_of_a_cell_of_the_bare_face": "4 B and 2 Ru", "area_angstrom2": 87.9, "film_principal_strains": [0.0508, -0.0037], "angle_as_laid_between_film_shortest_in_plane_bond_and_face_shortest_repeat_degrees": 18.6, "k_mesh": [3, 3, 1], "crystals": ["RuB₂ is indexed in Pmmn, with a = 2.862 Å, b = 4.634 Å, c = 4.035 Å, as DFT relaxed it. It started from the Crystallography Open Database's entry 1510818, which PET-MAD relaxed first."], "structure_relaxed_by_PET_MAD": {"cell_angstrom": [[0.0, 8.07, 0.0], [-10.894, 0.0, 0.0], [0.0, 0.0, 29.326]], "elements": ["B", "B", "B", "B", "B", "B", "B", "B", "Ru", "Ru", "Ru", "Ru", "Ru", "Ru", "Ru", "Ru", "B", "B", "B", "B", "B", "B", "B", "B", "B", "B", "B", "B", "B", "B", "B", "B", "Ru", "Ru", "Ru", "Ru", "Ru", "Ru", "Ru", "Ru", "B", "B", "B", "B", "B", "B", "B", "B", "B", "B", "B", "B", "B", "B", "B", "B", "Ru", "Ru", "Ru", "Ru", "Ru", "Ru", "Ru", "Ru", "B", "B", "B", "B", "B", "B", "B", "B", "B", "B", "B", "B", "B", "B", "B", "B", "Ru", "Ru", "Ru", "Ru", "Ru", "Ru", "Ru", "Ru", "B", "B", "B", "B", "B", "B", "B", "B", "Cd", "Cd", "Cd", "Cd", "Cd", "Cd", "Cd", "Cd", "Cd", "Cd", "Cd", "Cd", "Cd", "Cd", "Cd", "Cd", "Cd", "Cd", "Cd", "Cd", "Cd", "Cd", "Cd", "Cd", "Cd", "Cd", "Cd", "Cd", "Cd", "Cd", "Cd", "Cd", "Cd", "Cd", "Cd", "Cd", "Cd", "Cd", "Cd", "Cd", "Cd", "Cd", "Cd", "Cd"], "positions_angstrom": [[-1.672, 1.442, 5.5], [-7.119, 1.442, 5.5], [-1.672, 5.476, 5.5], [-7.119, 5.476, 5.5], [-4.396, 2.594, 5.5], [-9.843, 2.594, 5.5], [-4.396, 6.629, 5.5], [-9.843, 6.629, 5.5], [-2.494, 3.421, 5.904], [-7.941, 3.421, 5.904], [-2.494, 7.456, 5.904], [-7.941, 7.456, 5.904], [-5.218, 0.614, 5.906], [-10.665, 0.614, 5.906], [-5.218, 4.649, 5.906], [-10.665, 4.649, 5.906], [-0.543, 2.594, 6.182], [-5.989, 2.594, 6.182], [-0.543, 6.629, 6.182], [-5.989, 6.629, 6.182], [-3.267, 1.442, 6.18], [-8.714, 1.442, 6.18], [-3.267, 5.477, 6.18], [-8.714, 5.477, 6.18], [-0.165, 1.465, 7.791], [-5.612, 1.465, 7.791], [-0.165, 5.5, 7.791], [-5.612, 5.5, 7.791], [-2.888, 2.57, 7.791], [-8.335, 2.57, 7.791], [-2.888, 6.604, 7.791], [-8.335, 6.604, 7.791], [-0.932, 3.426, 8.297], [-6.379, 3.426, 8.297], [-0.932, 7.46, 8.297], [-6.379, 7.46, 8.297], [-3.655, 0.609, 8.296], [-9.101, 0.609, 8.296], [-3.655, 4.644, 8.296], [-9.101, 4.644, 8.296], [-4.43, 2.572, 8.753], [-9.877, 2.572, 8.753], [-4.43, 6.607, 8.753], [-9.877, 6.607, 8.753], [-1.707, 1.463, 8.753], [-7.154, 1.463, 8.753], [-1.707, 5.498, 8.753], [-7.154, 5.498, 8.753], [-4.107, 1.461, 10.229], [-9.539, 1.463, 10.228], [-4.099, 5.497, 10.238], [-9.55, 5.494, 10.226], [-1.375, 2.575, 10.223], [-6.822, 2.57, 10.234], [-1.383, 6.604, 10.233], [-6.815, 6.606, 10.23], [-4.877, 3.418, 10.701], [-10.314, 3.421, 10.692], [-4.862, 7.456, 10.714], [-10.327, 7.448, 10.682], [-2.16, 0.613, 10.668], [-7.593, 0.616, 10.707], [-2.152, 4.648, 10.704], [-7.595, 4.645, 10.696], [-2.926, 2.563, 11.175], [-8.371, 2.575, 11.204], [-2.922, 6.608, 11.208], [-8.37, 6.601, 11.171], [-0.198, 1.466, 11.163], [-5.649, 1.462, 11.207], [-0.203, 5.489, 11.195], [-5.648, 5.498, 11.202], [-2.586, 1.434, 12.703], [-8.04, 1.456, 12.748], [-2.582, 5.484, 12.74], [-8.041, 5.483, 12.719], [-5.306, 2.578, 12.735], [-10.753, 2.575, 12.71], [-5.306, 6.612, 12.735], [-10.758, 6.61, 12.719], [-3.349, 3.414, 13.123], [-8.829, 3.428, 13.18], [-3.372, 7.449, 13.219], [-8.816, 7.47, 13.075], [-0.656, 0.588, 13.068], [-6.098, 0.607, 13.177], [-0.641, 4.642, 13.164], [-6.104, 4.643, 13.171], [-1.442, 2.569, 13.429], [-6.897, 2.594, 13.491], [-1.439, 6.641, 13.479], [-6.924, 6.645, 13.452], [-4.165, 1.434, 13.46], [-9.638, 1.417, 13.468], [-4.172, 5.447, 13.471], [-9.62, 5.494, 13.48], [-6.566, 9.61, 15.864], [-5.608, 6.765, 15.653], [-4.659, 11.934, 15.682], [-9.542, 10.446, 15.812], [-8.59, 7.46, 15.856], [-7.559, 12.538, 15.689], [-12.658, 11.348, 15.734], [-11.52, 8.368, 15.841], [-10.541, 13.343, 15.808], [-14.494, 8.993, 15.825], [-13.517, 6.181, 15.779], [-7.956, 10.978, 18.392], [-6.981, 8.024, 18.412], [-5.982, 13.194, 18.321], [-10.96, 11.713, 18.347], [-9.953, 8.791, 18.413], [-8.937, 5.8, 18.342], [-13.927, 12.504, 18.314], [-12.951, 9.559, 18.35], [-11.919, 6.604, 18.356], [-4.999, 10.286, 18.341], [-14.925, 7.333, 18.394], [-6.568, 9.706, 21.041], [-5.578, 6.772, 21.041], [-4.588, 11.907, 21.041], [-9.54, 10.44, 21.041], [-8.549, 7.505, 21.041], [-7.559, 12.64, 21.041], [-12.511, 11.173, 21.041], [-11.52, 8.239, 21.041], [-10.53, 13.374, 21.041], [-14.491, 8.972, 21.041], [-13.501, 6.038, 21.041], [-7.889, 10.928, 23.826], [-6.899, 7.994, 23.826], [-5.908, 13.129, 23.826], [-10.86, 11.662, 23.826], [-9.87, 8.728, 23.826], [-8.879, 5.793, 23.826], [-13.831, 12.396, 23.826], [-12.841, 9.461, 23.826], [-11.85, 6.527, 23.826], [-4.918, 10.195, 23.826], [-14.821, 7.26, 23.826]]}, "structure_relaxed_by_DFT": {"cell_angstrom": [[0.0, 8.07, 0.0], [-10.894, 0.0, 0.0], [0.0, 0.0, 29.326]], "elements": ["B", "B", "B", "B", "B", "B", "B", "B", "Ru", "Ru", "Ru", "Ru", "Ru", "Ru", "Ru", "Ru", "B", "B", "B", "B", "B", "B", "B", "B", "B", "B", "B", "B", "B", "B", "B", "B", "Ru", "Ru", "Ru", "Ru", "Ru", "Ru", "Ru", "Ru", "B", "B", "B", "B", "B", "B", "B", "B", "B", "B", "B", "B", "B", "B", "B", "B", "Ru", "Ru", "Ru", "Ru", "Ru", "Ru", "Ru", "Ru", "B", "B", "B", "B", "B", "B", "B", "B", "B", "B", "B", "B", "B", "B", "B", "B", "Ru", "Ru", "Ru", "Ru", "Ru", "Ru", "Ru", "Ru", "B", "B", "B", "B", "B", "B", "B", "B", "Cd", "Cd", "Cd", "Cd", "Cd", "Cd", "Cd", "Cd", "Cd", "Cd", "Cd", "Cd", "Cd", "Cd", "Cd", "Cd", "Cd", "Cd", "Cd", "Cd", "Cd", "Cd", "Cd", "Cd", "Cd", "Cd", "Cd", "Cd", "Cd", "Cd", "Cd", "Cd", "Cd", "Cd", "Cd", "Cd", "Cd", "Cd", "Cd", "Cd", "Cd", "Cd", "Cd", "Cd"], "positions_angstrom": [[-1.672, 1.442, 5.5], [-7.119, 1.442, 5.5], [-1.672, 5.476, 5.5], [-7.119, 5.476, 5.5], [-4.396, 2.594, 5.5], [-9.843, 2.594, 5.5], [-4.396, 6.629, 5.5], [-9.843, 6.629, 5.5], [-2.494, 3.421, 5.904], [-7.941, 3.421, 5.904], [-2.494, 7.456, 5.904], [-7.941, 7.456, 5.904], [-5.218, 0.614, 5.906], [-10.665, 0.614, 5.906], [-5.218, 4.649, 5.906], [-10.665, 4.649, 5.906], [-0.543, 2.594, 6.182], [-5.989, 2.594, 6.182], [-0.543, 6.629, 6.182], [-5.989, 6.629, 6.182], [-3.267, 1.442, 6.18], [-8.714, 1.442, 6.18], [-3.267, 5.477, 6.18], [-8.714, 5.477, 6.18], [-0.165, 1.465, 7.791], [-5.612, 1.465, 7.791], [-0.165, 5.5, 7.791], [-5.612, 5.5, 7.791], [-2.888, 2.57, 7.791], [-8.335, 2.57, 7.791], [-2.888, 6.604, 7.791], [-8.335, 6.604, 7.791], [-0.932, 3.426, 8.297], [-6.379, 3.426, 8.297], [-0.932, 7.46, 8.297], [-6.379, 7.46, 8.297], [-3.655, 0.609, 8.296], [-9.101, 0.609, 8.296], [-3.655, 4.644, 8.296], [-9.101, 4.644, 8.296], [-4.43, 2.572, 8.753], [-9.877, 2.572, 8.753], [-4.43, 6.607, 8.753], [-9.877, 6.607, 8.753], [-1.707, 1.463, 8.753], [-7.154, 1.463, 8.753], [-1.707, 5.498, 8.753], [-7.154, 5.498, 8.753], [-4.101, 1.468, 10.229], [-9.53, 1.468, 10.228], [-4.092, 5.502, 10.236], [-9.544, 5.504, 10.224], [-1.37, 2.569, 10.224], [-6.816, 2.562, 10.234], [-1.377, 6.595, 10.23], [-6.81, 6.598, 10.229], [-4.877, 3.423, 10.714], [-10.307, 3.43, 10.7], [-4.865, 7.46, 10.717], [-10.328, 7.458, 10.688], [-2.156, 0.607, 10.68], [-7.588, 0.609, 10.711], [-2.149, 4.64, 10.706], [-7.593, 4.638, 10.708], [-2.917, 2.559, 11.18], [-8.361, 2.568, 11.21], [-2.913, 6.602, 11.204], [-8.362, 6.596, 11.171], [-0.187, 1.471, 11.158], [-5.64, 1.462, 11.209], [-0.194, 5.498, 11.199], [-5.64, 5.504, 11.199], [-2.54, 1.43, 12.722], [-8.001, 1.461, 12.766], [-2.532, 5.488, 12.743], [-7.999, 5.491, 12.737], [-5.266, 2.573, 12.751], [-10.708, 2.568, 12.724], [-5.269, 6.61, 12.762], [-10.717, 6.614, 12.738], [-3.284, 3.413, 13.104], [-8.783, 3.424, 13.152], [-3.315, 7.438, 13.158], [-8.759, 7.469, 13.049], [-0.594, 0.597, 13.043], [-6.041, 0.609, 13.147], [-0.577, 4.646, 13.128], [-6.046, 4.642, 13.135], [-1.387, 2.558, 13.478], [-6.837, 2.58, 13.574], [-1.378, 6.632, 13.565], [-6.865, 6.635, 13.533], [-4.105, 1.445, 13.524], [-9.583, 1.424, 13.546], [-4.112, 5.46, 13.539], [-9.562, 5.512, 13.548], [-6.559, 9.671, 15.857], [-5.688, 6.805, 15.759], [-4.617, 11.957, 15.629], [-9.541, 10.43, 15.819], [-8.637, 7.494, 15.801], [-7.552, 12.542, 15.625], [-12.607, 11.299, 15.745], [-11.608, 8.345, 15.787], [-10.563, 13.343, 15.789], [-14.565, 9.021, 15.838], [-13.591, 6.169, 15.767], [-7.953, 10.999, 18.331], [-6.997, 8.063, 18.341], [-5.994, 13.196, 18.31], [-10.936, 11.704, 18.288], [-9.948, 8.78, 18.335], [-8.932, 5.818, 18.266], [-13.92, 12.503, 18.256], [-12.937, 9.538, 18.299], [-11.924, 6.599, 18.284], [-4.996, 10.314, 18.306], [-14.948, 7.346, 18.332], [-6.609, 9.738, 20.89], [-5.619, 6.803, 20.89], [-4.628, 11.938, 20.89], [-9.58, 10.471, 20.89], [-8.59, 7.537, 20.89], [-7.6, 12.672, 20.89], [-12.551, 11.205, 20.89], [-11.561, 8.27, 20.89], [-10.57, 13.406, 20.89], [-14.532, 9.004, 20.89], [-13.542, 6.07, 20.89], [-7.93, 10.96, 23.676], [-6.939, 8.026, 23.676], [-5.949, 13.161, 23.676], [-10.901, 11.694, 23.676], [-9.91, 8.759, 23.676], [-8.92, 5.825, 23.676], [-13.872, 12.427, 23.676], [-12.881, 9.493, 23.676], [-11.891, 6.559, 23.676], [-4.959, 10.227, 23.676], [-14.862, 7.292, 23.676]]}, "work_of_adhesion_is_capped": "The calculated work to part is larger than the metal's own work of cohesion, so the work of adhesion is the latter. The work to part is the interface's, and a margin of under about 0.1 J/m² doesn't settle which would break first.", "run_times": ["search of a film's placings with PET-MAD (140 atoms): 89 s on 16 vCPUs (AMD EPYC).", "r²SCAN+rVV10 relaxation of a slab, 5 runs (44 to 140 atoms): 74 to 691 s each on 16 vCPUs (AMD EPYC, Intel Xeon)."]}